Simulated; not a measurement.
{"defect": "a dangling bond on Ge, backed by three O", "passivant": "H", "place": "3.6 Å into the amorphous GeO₂ from interface 2, Ge(001) under GeO₂", "stack": "GeO₂ on Ge(001)", "series": ["one dangling bond's passivants (at H104, a dangling bond on Ge, backed by three O) in a stack of GeO₂ on Ge(001), by the passivant", "H on the dangling bonds in a stack of GeO₂ on Ge(001)"], "model": "The clean cell has 193 atoms and is 11.4 × 11.4 Å in the plane. It repeats 18 Å of Ge and 11 Å of amorphous GeO₂, with no vacuum. In the plane the Ge has r²SCAN's lattice constant (a = 5.677 Å). The film is one small, fully bonded network of about 3.6 g/cm³, which stands in for the glass. The channel's atoms with one, two and three bonds to O number 4, 4 and 0 at interface 1, and 1, 4 and 3 at interface 2. The cell is one of 48 networks that were annealed by switching bonds under a model of springs, with six H atoms on chosen sorts of site. The learned potential PET-MAD relaxed the lowest, and r²SCAN chose among eight for a low energy, a clean gap, a small field in the channel and a usual density. The cell was aged until 47 anneals and pushes with PET-MAD proposed nothing that r²SCAN put 0.01 eV lower. r²SCAN then relaxed its atoms and its period. A real interface has many local structures, and this is only one.", "method": "Plane-wave PAW DFT in our DFT code, with waves that fade out about a cutoff of 510 eV and end at 561, the one k-point (¼, ¼, ¼) and 0.01 eV of Gaussian smearing. The meta-GGA r²SCAN and the screened hybrid HSE06 each relaxed all the atoms, at a fixed lattice. The learned potential PET-MAD, which knows no charge, relaxed 11 starts of the bare defect and 13 with the passivant, and proposed their forms. Rough neutral single points, and then the relaxed states' orbitals, suggested which charges could be stable with the Fermi level between about -1.6 and 1.9 eV on HSE06's scale below. No charge past ±4 was tried, nor past ±2 in a cell that differs from the clean one only by an O atom or an added H. r²SCAN relaxed the likeliest forms, and any that were built by rule, with the charge +1, 0 or −1 when bare and 0 with the passivant. In each charge that the passivated one held, it also relaxed any new form among the lowest two that another learned potential found from those forms and 32 or more distortions. HSE06 relaxed the lowest of them, and further starts. Each charge's lowest state was then solved again with a free spin and a search for lower electronic states. A charge counts only if it stays at the defect, and its periodic images are removed by this study's own solution of Komsa and Pasquarello's model for layered dielectrics. The single points are only of the charges that HSE06 holds. So small a cell can't show a shallow level. A layer's band edges are calculated apart, in the same functional on a k-mesh, and lined up by the potential at its inner atoms. They are the bulk material's, and lack a thin layer's confinement, though a monolayer's are those of the lone sheet. A crystal's have r²SCAN's shift from spin–orbit coupling, which nothing else has, and a glass's lie in the tails of its bands. No energy has vibrations or temperature.", "known_errors": "Against 10 measured activation energies of H₂'s reaction with dangling bonds and of the H's loss, with zero-point terms, HSE06 was 0.35 eV off on average (16% of their size). That missed our marks, but beat predicting no change between like cases. The others' mean misses were: HISS 0.36 eV (17%), r²SCAN 0.39 eV (18%). At the Si and Ge of a channel, its barriers counted from H₂ in the gas were on average 0.33 eV too low (21%), and its energies to free an H atom 0.48 eV too high (18%). Some of the measured barriers count from H₂ dissolved in the oxide, which could move that first error by 0.1 eV (6%) either way. Those are all in Si, SiGe, SiC or SiO₂, and no other material's, passivant's or step's energy was checked. r²SCAN's anharmonic X–H stretches were on average 2.6% from 12 measured ones, some of them on free surfaces. That failed our check, as it did no better between like cases than predicting no change. Against 10 measured levels of dangling bonds at Si and SiC under SiO₂, HSE06 was 0.58 eV off on average (28% of the gap). That failed our check, as it did no better between like cases than predicting no change. On Si its +1/0 levels were on average 0.31 eV too low (28%), and its 0/−1 levels 0.13 eV too high (12%). On SiC those of a C adatom over a second-layer C, which may not be the measured centre, were 2.01 eV too high (62%). Against 46 measured levels of main-group defects in bulk crystals, placed in the middle of such stacks' channels, HSE06 gave a value for 43, and was 0.13 eV off on average (7% of the gap). That missed our marks, but beat predicting no change between like cases. Against 24 measured levels of transition metals placed likewise, HSE06 was 0.18 eV off on average (13% of the gap). That passed our check. Against 9 measured levels in insulators, which are less surely assigned, HSE06 gave a value for 7, and was 0.54 eV off on average (8% of the insulator's calculated gap), mostly too low. That missed our marks, but beat predicting no change between like cases. Against 36 measured valence offsets at insulators, HSE06 was 0.73 eV off on average (36% of their size), mostly too low. That missed our marks, but beat predicting no change between like cases. HSE06's isotropic hyperfine couplings were a median of 22% from 9 measured ones. That missed our marks, but beat predicting no change between like cases. This stack's HSE06 barrier for holes from Ge into amorphous GeO₂, as a mean over its interfaces, is 0.64 eV (16%) under the median of 3 laboratories' measurements, which span 0.9 eV. A 4×4 k-mesh moved r²SCAN's formation energies of seven defects by up to 0.03 eV (about 1%) in a stack on Si that is 12 Å wide, and a Si vacancy's by 0.18 eV (about 5%) in one of 11 Å. The search for forms had one round unless the method says two, and it can miss a lower one, above all in a glass. After one round, a harder search put some charge over 0.1 eV lower in r²SCAN in 18 of 70 random defects, by 0.55 eV on average (19% of those formation energies) and up to 1.3. After two, a third round did so in 8 of 50 others, by 0.47 eV on average (23% of those formation energies) and up to 1.0. A state with fewer than two unpaired electrons had our DFT code's light search for lower electronic states, and its standard one lowered none of 180 such states. In 139 defects, VASP's r²SCAN levels on the same structures differed by 0.02 eV on average (0.8% of the first layer's HSE06 gap). In 73 cases drawn at random, a wider search from another seed found a passivated form over 0.1 eV lower in r²SCAN for 21, by up to 3.44 eV (74% of its binding energy). In 69 cases, VASP's r²SCAN binding energy on the same structures differed by 0.03 eV on average (0.5%).", "notes": ["The passivated site is the clean stack's own, which was built round this H.", "In each charge the search preferred forms in which the passivant stays as a cap on that atom. One with other bonds can be lower.", "The lone interstitial: In HSE06's charge +1 it brings the new bond O136–H194. In HSE06's charge −1 it brings the new bond O193–H194.", "Bare: In r²SCAN charge 0 lies 0.48 eV lower, by its relaxation alone, once the defect has moved to a site nearby, which isn't counted here.", "Bare: The defect may have further levels in its own layer's wider gap, since a charge whose orbital lies in the bands of Ge can't be kept on it here.", "With the passivant: No other charge was run, as no form had an orbital at the defect that could take one in that range. This cell can't show a shallow level.", "With the passivant: The defect may have further levels in its own layer's wider gap, since a charge whose orbital lies in the bands of Ge can't be kept on it here.", "Bare: In a separate study of the same states, a cell of twice the area moved HSE06's level +1/0 by +0.18 eV (27% of the gap). So the levels aren't converged to better than that."], "conventions": "Edges, levels and orbitals count from each functional's own valence edge of Ge, where that layer comes nearest to the bare defect, though a lone interstitial inside that layer counts from the edge at its own place. A built-in field makes that edge vary with depth, which moves any energy that changes the charge. A binding energy is what it takes to remove the passivant, and a reaction energy is negative where passivation gives energy off. An energy at an edge or at mid-gap has the Fermi level there in Ge, and each defect in its lowest held charge. Atoms keep their numbers in the clean stack, added ones follow those, and z runs across the layers. Each near atom is at its periodic image nearest the defect, so a bond may cross the cell's edge. An IAO charge is an atom's charge in our DFT code's intrinsic atomic orbitals.", "band_edges_eV": {"HSE06": {"Ge": {"valence": 0.0, "conduction": 0.67}, "amorphous GeO₂": {"valence": -3.28, "conduction": 1.91}}, "HISS": {"Ge": {"valence": 0.0, "conduction": 0.93}, "amorphous GeO₂": {"valence": -3.77, "conduction": 2.52}}, "TASK": {"Ge": {"valence": 0.0, "conduction": 0.73}, "amorphous GeO₂": {"valence": -2.87, "conduction": 2.36}}, "r²SCAN": {"Ge": {"valence": 0.0, "conduction": 0.26}, "amorphous GeO₂": {"valence": -2.59, "conduction": 1.35}}, "G₀W₀ from HSE06, in the bulk crystal, on HSE06's scale, with no like correction to the defect's levels": {"known_error": "G₀W₀'s edges aren't shown to be better than the hybrids'.", "Ge": {"valence": -0.51, "conduction": 0.27}}}, "binding_energy_eV": {"against a free H atom": {"with both in charge 0": {"HSE06": 3.55, "HISS": 3.69, "r²SCAN": 3.53}, "at the valence edge": {"HSE06": 3.51, "HISS": 3.56, "r²SCAN": 3.53}, "at mid-gap": {"HSE06": 3.55, "HISS": 3.69, "r²SCAN": 3.53}, "at the conduction edge": {"HSE06": 3.49, "HISS": 3.66, "r²SCAN": 3.53}}, "against interstitial H, as found at one place 5.0 Å into the amorphous GeO₂": {"at the valence edge, where HSE06 gives that the charge +1": {"r²SCAN": 1.34}, "at mid-gap, where HSE06 gives that the charge +1": {"HSE06": 1.52, "r²SCAN": 1.47}, "at the conduction edge, where HSE06 gives that the charge −1": {"HSE06": 1.42, "r²SCAN": 1.55}}}, "reaction_energy_at_mid-gap_eV": {"exchanging atoms with H₂ molecules": {"HSE06": -1.28, "HISS": -1.43, "r²SCAN": -1.2}}, "effect on the gap of Ge": {"bare, it has a deep level in the gap; with the passivant, it is neutral across the gap": ["HSE06", "HISS"], "bare, it is neutral across the gap; with the passivant, it is neutral across the gap": ["r²SCAN"]}, "lowest_held_charges_as_the_Fermi_level_rises_through_that_gap": {"bare": {"HSE06": ["+1", "0", "−1"], "HISS": ["+1", "0", "−1"], "TASK": ["0", "−1"], "r²SCAN": ["0"]}, "passivated": {"HSE06": ["0"], "HISS": ["0"], "r²SCAN": ["0"]}}, "charge_transition_levels_eV": {"bare": {"0/−1": {"HSE06": 0.61, "HISS": 0.89, "TASK": 0.47, "r²SCAN": 0.34}}, "passivated": "No deep level was found."}, "agreement_of_the_functionals": {"spread_of_the_binding_energy_at_mid-gap": "0.16 eV, or 5% of HSE06's binding energy", "all_give_the_reaction_with_the_elements_one_sign": true, "all_give_one_effect_on_the_gap": false}, "bare_at_mid-gap_in_HSE06": [{"charge": "0", "net_spin_moment_mu_B": 1, "atoms": [{"atom": "Ge103", "bonds_angstrom": {"O177": 1.748, "O152": 1.766, "O142": 1.787}, "bond_angles_degrees": [100.3, 104.2, 108.4], "iao_charge": 1.24, "iao_charge_in_the_clean_stack": 1.39}], "largest_move_of_a_host_atom_angstrom": {"within 5 Å": 0.06, "beyond": 0.04}, "hirshfeld_spins": {"Ge103": 0.56, "O177": 0.12, "O152": 0.12, "O142": 0.12}, "hyperfine_couplings_MHz": [{"atom": "Ge103", "isotope": "Ge-73", "isotropic": -560.3, "principal_values": [-604.4, -538.3, -538.2]}, {"atom": "O177", "isotope": "O-17", "isotropic": -42.4, "principal_values": [-87.7, -20.4, -18.9]}, {"atom": "O152", "isotope": "O-17", "isotropic": -35.2, "principal_values": [-79.9, -13.6, -12.3]}, {"atom": "O142", "isotope": "O-17", "isotropic": -27.5, "principal_values": [-71.5, -6.0, -4.9]}], "localised_orbitals": [{"eV": -1.38, "spin": "up", "filling": 1.0, "share_on_the_near_atoms": 0.79, "largest_shares": {"Ge103": 0.41, "O177": 0.11, "O152": 0.11, "O142": 0.1}}, {"eV": 1.16, "spin": "down", "filling": 0.0, "share_on_the_near_atoms": 0.74, "largest_shares": {"Ge103": 0.4, "O177": 0.09, "O152": 0.09, "O142": 0.09}}], "included_correction_for_periodic_images_eV": 0.0}], "passivated_in_HSE06": [{"charge": "0", "net_spin_moment_mu_B": 0, "atoms": [{"atom": "Ge103", "bonds_angstrom": {"H104": 1.515, "O177": 1.734, "O152": 1.749, "O142": 1.769}, "bond_angles_degrees": [101.5, 104.7, 108.3, 113.5, 113.8, 114.0], "iao_charge": 1.39, "iao_charge_in_the_clean_stack": 1.39}, {"atom": "H104", "bonds_angstrom": {"Ge103": 1.515}, "iao_charge": -0.09, "iao_charge_in_the_clean_stack": -0.09}], "distances_across_the_defect_angstrom": {"Ge103–H104": 1.52}, "largest_move_of_a_host_atom_angstrom": {"within 5 Å": 0.0, "beyond": 0.01}, "included_correction_for_periodic_images_eV": 0.0, "near_atoms_angstrom": {"Ge103": [0.01, -0.64, -0.41], "H104": [-0.01, 0.64, 0.41], "O177": [0.92, -1.93, 0.3], "O152": [0.58, -0.4, -2.05], "O142": [-1.6, -1.32, -0.69], "Ge108": [-2.96, -0.24, -0.66], "O149": [0.83, 2.66, 1.5], "O157": [-2.56, 1.19, -1.57], "Ge114": [1.73, 0.71, -2.66], "O159": [-3.12, 0.31, 0.99], "Ge130": [1.99, -2.25, 1.61], "O189": [3.14, 0.64, -1.63], "O160": [-0.92, 1.3, 3.25], "O138": [1.17, 2.35, -2.75], "Ge100": [-0.19, 2.87, 2.92], "O191": [-0.81, -4.09, 0.71], "O140": [2.79, 3.18, -0.4], "Ge116": [1.69, 3.95, 0.68], "O166": [0.91, -4.18, -1.71]}}], "hydrogen's_vibrations_in_r²SCAN": {"charge": "0", "stretches_with_only_that_bond's_atoms_moving_per_cm": [{"bond": "Ge103–H104", "length_angstrom": 1.514, "with_H": {"harmonic": 2205, "anharmonic_fundamental": 2142}, "with_D": {"harmonic": 1571, "anharmonic_fundamental": 1538}}], "harmonic_modes_of_its_H_with_all_other_atoms_held_per_cm": [679, 706, 2192], "their_zero_point_energy_eV": {"H": 0.222, "D": 0.157}}, "run_times": ["r²SCAN relaxation in our DFT code, 34 runs (192 to 194 atoms): 82 to 1,390 s each on 16 vCPUs (AMD EPYC, AMD EPYC 9755, Intel Xeon).", "search of the defect's forms with the learned potential PET-MAD, 4 runs (192 to 194 atoms): 151 to 737 s each on 16 vCPUs (AMD EPYC, Intel Xeon).", "r²SCAN single point with a search for lower states in our DFT code, 7 runs (192 to 194 atoms): 159 to 1,080 s each on 16 vCPUs (AMD EPYC, AMD EPYC 9755, Intel Xeon).", "r²SCAN rough single points on the proposed forms in our DFT code, 10 runs (192 to 194 atoms): 101 to 278 s each on 16 vCPUs (AMD EPYC, Intel Xeon, Intel Xeon 6975P-C).", "HSE06 relaxation in our DFT code, 4 runs (193 to 194 atoms): 317 to 1,370 s each on 32 vCPUs (AMD EPYC, Intel Xeon).", "HSE06 single point with a search for lower states in our DFT code, 4 runs (192 to 193 atoms): 40 to 102 s each on one H200.", "HSE06 relaxation in our DFT code, 3 runs (192 atoms): 18 to 28 s each on one H200.", "HISS single point with a search for lower states in our DFT code, 4 runs (192 to 193 atoms): 60 to 116 s each on one H200.", "TASK single point with a search for lower states in our DFT code, 4 runs (192 to 193 atoms): 150 to 849 s each on 16 vCPUs (AMD EPYC).", "relaxations with a learned potential, and not DFT, 7 runs (193 to 194 atoms): 4 to 15 s each on one shared H100.", "r²SCAN single point with a search for lower states in our DFT code (193 atoms): 13 s on one H100.", "HSE06 relaxation in our DFT code (193 atoms): 17 s on one H100.", "HSE06 single point with a search for lower states in our DFT code, 4 runs (193 to 194 atoms): 42 to 47 s each on one H100.", "HISS single point with a search for lower states in our DFT code (193 atoms): 56 s on one H100.", "r²SCAN displacements of hydrogen in our DFT code (193 atoms): 861 s on 16 vCPUs (Intel Xeon 6975P-C).", "r²SCAN relaxation in our DFT code (193 atoms): 21 s on one H100."]}